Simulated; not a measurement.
{"formula": "GaTeF", "space_group": "Pm", "property": "point defect", "of": {"defect": "Co on Ga's site", "site": ["Ga", "1b", 0.1374, 0.5, 0.5249]}, "method": {"name": "DD-RSH-CAM supercell at one k-point, with the atoms held where r²SCAN+rVV10 left them after a search in PBEsol, and corrected for its size", "program": "VASP 6.6.1, with our DFT code for the band gap and the permittivities, and pydefect 0.10.1 for the correction", "known_error": "Only four levels of V to Ni in semiconductors were checked, which were 0.5 eV from measured ones on average and up to 1.2."}, "notes": ["Charges from +2 to −2 were calculated, in a supercell of 48 atoms whose images lie 10.5 Å apart. There, at one mean-value k-point, away from Γ, VASP relaxed 27 defect structures with PBEsol, and then, with r²SCAN+rVV10, the best at each charge that the defect held. A relaxation stops, often at its first step in the second functional, once it is predicted to gain under 4 meV more in the first or 8 meV in the second, and that gain is counted. One that runs out of steps may have up to 50 meV left. The size correction (after Kumagai and Oba) uses a static permittivity of 6.1 to 15.0 by axis. Of two sites it is on the one that is lowest at a charge of 0, by 0.18 eV in PBEsol. Its other charges were started only there, and on another site its levels may differ.", "An electron that might trap itself beside it wasn't sought.", "The remaining notes are on the crystal's structure and ground state.", "The gap in r²SCAN+rVV10 is typically 20 to 30% too narrow, by our tests.", "With spin–orbit coupling a gap in r²SCAN+rVV10 is usually too narrow, so it needn't be nearer the real one than the gap without."], "caution": "Some of these results are doubtful; see the notes after them.", "values": {"stable_charges": null, "transition_levels": null}, "structure": {"cell": {"a": 5.238, "b": 4.129, "c": 6.545, "beta": 105.33}, "sites": [["Ga", "1a", 0, 0, 0], ["Ga", "1b", 0.1374, 0.5, 0.5249], ["Te", "1a", 0.8468, 0, 0.3501], ["Te", "1b", 0.2873, 0.5, 0.9383], ["F", "1a", 0.6996, 0, 0.7894], ["F", "1b", 0.4294, 0.5, 0.433]], "relaxed_in": "r²SCAN+rVV10", "starting_structure": "a calculated one from the Alexandria database"}, "ground_state": {"method": "r²SCAN+rVV10", "program": "our DFT code", "energy_above_hull_meV_per_atom": 112, "magnetic_order": "none"}, "notes_on_the_results": {"notes": ["VASP then ran DD-RSH-CAM on five of the defect's structures and on the perfect cell, with the atoms held. Those are the states that were stable in r²SCAN or might become so, with any other spin that lay lowest in PBEsol but that neither of the two could hold, and the hybrid hasn't tested any other charge. The valence-band top is the perfect cell's highest level, moved by r²SCAN's step from its k-point to the true top, and the gap of 3.4 eV is DD-RSH-CAM's by our DFT code. These values leave out spin–orbit coupling, which narrows the ground state's gap by 0.24 eV. DD-RSH-CAM's share of exact exchange falls from 100% at short range to 17% at long range, which is the inverse of the crystal's electronic permittivity, and is half way between at 0.4 Å.", "Its levels in DD-RSH-CAM aren't settled, since not every run finished soundly.", "Counting from the valence-band top, the study from r²SCAN+rVV10's energies, in HSE06's gap of 2.9 eV, has (+1/0) at 0.31 eV; (0/−1) at 0.67 eV; (−1/−2) at 2.77 eV. That puts (+1/0) 2.58 eV, (0/−1) 2.21 eV and (−1/−2) 0.11 eV below HSE06's conduction-band bottom.", "These further numbers aren't settled. By DD-RSH-CAM's own states, at +2, +1, 0 and −1, (+1/0) lies 0.26 eV above the valence-band top, and (0/−1) lies 0.41 eV above the valence-band top. The energy of so spread a hole depends on the cell. At its one k-point, the perfect crystal's highest filled level lies 0.19 eV below the valence-band top, and the hole gains up to 0.29 eV by exchange with itself.", "The remaining notes are on the crystal's structure and ground state.", "The crystal's relaxation moved far from the starting structure."]}, "run_times": {"this_property": ["Our DFT code, r²SCAN DFPT permittivity and Born charges with their ground state (6 atoms, 120 k-points, further k-points of its own for the field's response): 19 s on 16 vCPUs (Intel Xeon).", "Our DFT code, RPA@r²SCAN dielectric matrix at one q-point with its ground state (6 atoms, 4 k-points, 1,225 empty bands, 150 eV screening cutoff): 16 s on 16 vCPUs (Intel Xeon).", "Our DFT code, DD-RSH-CAM single point (6 atoms, 72 k-points): 25 s on 16 vCPUs (Intel Xeon).", "Our DFT code, DD-RSH-CAM's screened stand-in single point with band energies (6 atoms, 72 k-points, bands at 4 k-points): 41 s on 16 vCPUs (Intel Xeon).", "Our DFT code, r²SCAN single point, 2 runs (6 atoms): 7 s (72 k-points) and 14 s (280 k-points) on 4 vCPUs (AMD EPYC).", "Our DFT code, r²SCAN single point with band energies, 5 runs (6 atoms): from 7 s (72 k-points, bands at 10 k-points) to 14 s (150 k-points, bands at 4 k-points) on 4 vCPUs, summing to 47 s.", "Our DFT code, HSE06 single point with band energies (6 atoms, 72 k-points, bands at 3 k-points): 42 s on 16 vCPUs (AMD EPYC).", "Our DFT code, r²SCAN DFPT Γ-point phonons, permittivity and Born charges with their ground state (6 atoms, 120 k-points, further k-points of its own for the field's response): 24 s on 16 vCPUs (AMD EPYC).", "pydefect, finite-size charge corrections, 32 runs: 2 to 4 s each on 4 vCPUs, summing to 70 s.", "Its runs, timed or not, include those on the perfect crystal, and the semilocal search for the defect's structures."]}}